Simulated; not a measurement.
{"formula": "SrRuRhSb2", "space_group": "I-4m2", "property": "relaxed structure and formation energy", "method": {"name": "r²SCAN", "program": "dft", "known_error": "On compounds other than oxides and halides in our tests, it missed measured formation enthalpies by 0.06 eV per atom and volumes by 1.6% on average. Its competing phases and elements may have used any of our builds. Put on one zero, their energies agreed within 0.13 meV per atom in nine of ten, but about one magnetic run in fifty ended in another state."}, "notes": ["A learned potential took the relaxation's first steps, and DFT finished it. No distortion of lower symmetry was looked for, except any that an order of spins or orbitals brings, so the crystal may be unstable against one.", "The values with spin–orbit coupling rest on a further run, with no atom moved. All the others leave it out.", "The hull is built from a list of measured and predicted phases of these elements, in the same method. Most of those were relaxed by a learned potential and then loosely by DFT, which in a few left the potential's cell as it was.", "In our tests the cohesive energies of 22 transition metals missed by 0.4 eV per atom on average, and a compound carries its elements' errors in proportion.", "The states at the Fermi level are averaged over about 0.1 eV.", "Our list of phases has no other structure of this formula, so none was compared."], "values": {"formation_energy_eV_per_atom": -0.624, "energy_above_hull_meV_per_atom": 57, "cohesive_energy_eV_per_atom": 4.35, "band_gap_eV": 0.0, "states_at_fermi_level_per_eV_per_atom": 0.44, "unenhanced_sommerfeld_coefficient_mJ_per_K2_per_mol_of_atoms": 1.04, "density_g_per_cm3": 7.81, "volume_Å3_per_atom": 22.77, "magnetic_order": "none", "formation_energy_with_spin_orbit_eV_per_atom": -0.621, "band_gap_with_spin_orbit_eV": 0.0, "states_at_fermi_level_with_spin_orbit_per_eV_per_atom": 0.45, "dimensions_of_bonding": 3, "is_polar": false, "nearest_neighbours_Å": {"Rh–Sb": 2.59, "Ru–Sb": 2.59, "Sr–Sb": 3.48}, "neighbours": {"Sr": "8 Sb at 3.48 Å, 4 Ru at 3.69 Å and 4 Rh at 3.69 Å", "Ru": "4 Sb at 2.59 Å, 4 Rh at 3.09 Å and 4 Sr at 3.69 Å", "Rh": "4 Sb at 2.59 Å, 4 Ru at 3.09 Å and 4 Sr at 3.69 Å", "Sb": "2 Ru at 2.59 Å, 2 Rh at 2.59 Å, 1 Sb at 3.18 Å and 4 Sr at 3.48 Å"}, "lowest_mixture_of_other_formulas": [{"formula": "RuRhSb2", "space_group": "P2_1/c", "share_of_atoms": 0.343, "formation_energy_eV_per_atom": -0.395, "structure_is_from": "our own calculations"}, {"formula": "SrRh2Sb2", "space_group": "P4/nmm", "share_of_atoms": 0.286, "formation_energy_eV_per_atom": -0.785, "structure_is_from": "OQMD"}, {"formula": "Sr5Sb4", "space_group": "Cmce", "share_of_atoms": 0.257, "formation_energy_eV_per_atom": -1.251, "structure_is_by_analogy": true}, {"formula": "Ru", "share_of_atoms": 0.114}], "energy_above_that_mixture_meV_per_atom": 57}, "structure": {"cell": {"a": 4.372, "c": 11.914}, "sites": [["Sr", "2a", 0, 0, 0], ["Ru", "2c", 0, 0.5, 0.25], ["Rh", "2d", 0, 0.5, 0.75], ["Sb", "4e", 0, 0, 0.3664]], "relaxed_in": "r²SCAN", "before_relaxation": {"source": "a calculated one from the Alexandria database", "space_group": "I-4m2", "cell": {"a": 4.411, "c": 11.874}, "sites": [["Sr", "2a", 0, 0, 0], ["Ru", "2c", 0, 0.5, 0.25], ["Rh", "2d", 0, 0.5, 0.75], ["Sb", "4e", 0, 0, 0.3675]]}}, "notes_on_the_results": {"notes": ["The formation energy is relative to fcc Sr (ferromagnetic in r²SCAN, unlike the real metal; the moments lower that metal by about 8 meV per Sr atom), hcp Ru, fcc Rh and rhombohedral Sb.", "No lower state came from starting with parallel or opposed spins."]}, "run_times": {"relaxation_and_ground_state": ["The learned potential PET-MAD, first guess at the structure, which DFT may not use (5 atoms): 15 s on 4 vCPUs (AMD EPYC).", "r²SCAN single point, 9 runs: from 8 s (5 atoms, 288 k-points, light settings) to 21 s (10 atoms, 128 k-points, spin-polarised, light settings) on 4 vCPUs (AMD EPYC), summing to 2.1 min.", "r²SCAN single point (10 atoms, 144 k-points, spin-polarised, light settings): 11 s on 16 vCPUs (AMD EPYC).", "r²SCAN relaxation (5 atoms, 400 k-points, 7 steps): 22 s on 4 vCPUs (AMD EPYC).", "r²SCAN single point with band energies (5 atoms, 400 k-points, bands at 184 k-points): 28 s on 4 vCPUs (AMD EPYC).", "r²SCAN single point with density of states (5 atoms, 147 k-points, 1,176-point k-mesh for the density of states): 16 s on 4 vCPUs (AMD EPYC).", "r²SCAN+SOC single point with density of states (5 atoms, 147 k-points, 1,176-point k-mesh for the density of states): 18 s on 16 vCPUs (AMD EPYC).", "Together these used 22 vCPU-minutes."]}}